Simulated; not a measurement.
{"formula": "CsLiPuCl5", "space_group": "C2/c", "property": "electric field gradients and quadrupole couplings", "method": {"name": "r²SCAN+U (U = 1 eV on Pu)", "program": "dft", "known_error": "In our tests on 74 crystals, none a known magnet or with a U, 83 quadrupole couplings lay typically 10% from the measured ones, but small ones can be far off, and in four salts with nearly degenerate d orbitals Fe's Mössbauer splittings were mostly 1.6 to 3 times too large."}, "notes": ["The gradients are for atoms at rest. Vzz is the tensor's principal value of largest size. A coupling is the size of eQVzz/h, for the isotope's tabulated quadrupole moment Q (Stone, IAEA, INDC(NDS)-0833, 2021). A site's number counts its element's sites in the structure's order.", "Spin–orbit coupling is left out, which can move the gradients at and beside Pu. In our tests it moved some heavy elements' by next to nothing, and Bi's in Bi₂Se₃ by over half.", "The gradients are those of the magnetic state, whose order, uneven filling of the orbitals or slight distortion can give a site a gradient or an asymmetry that the structure's symmetry forbids. Where it makes a site's atoms differ, the largest is given. An NQR line leaves out the hyperfine field of that order, which would split it.", "The remaining notes are on the crystal's structure and ground state.", "With spin–orbit coupling a gap in r²SCAN+U is usually too narrow, so it needn't be nearer the real one than the gap without.", "r²SCAN+U can choose the wrong magnetic order, or give one to a crystal that really has none."], "caution": "Some of these results are doubtful; see the notes after them.", "values": {"sites": {"Cs": {"Vzz_1e21_V_per_m2": 7.89, "asymmetry": 0.04, "isotope": "133Cs", "quadrupole_coupling_size_MHz": 0.655, "highest_NQR_line_MHz": 0.14}, "Li": {"Vzz_1e21_V_per_m2": -0.023, "asymmetry": 0.82, "isotope": "7Li", "quadrupole_coupling_size_MHz": 0.023, "highest_NQR_line_MHz": 0.013}, "Pu": {"Vzz_1e21_V_per_m2": null}, "Cl1": {"Vzz_1e21_V_per_m2": 4.75, "asymmetry": 0.39, "Vzz_axis": "along c", "isotope": "35Cl", "quadrupole_coupling_size_MHz": 9.38, "highest_NQR_line_MHz": 4.81}, "Cl2": {"Vzz_1e21_V_per_m2": 4.35, "asymmetry": 0.36, "Vzz_axis": "at 37° to its shortest bond (to Li)", "isotope": "35Cl", "quadrupole_coupling_size_MHz": 8.59, "highest_NQR_line_MHz": 4.39}, "Cl3": {"Vzz_1e21_V_per_m2": 4.97, "asymmetry": 0.18, "Vzz_axis": "towards a neighbouring Pu", "isotope": "35Cl", "quadrupole_coupling_size_MHz": 9.83, "highest_NQR_line_MHz": 4.94}}}, "structure": {"cell": {"a": 9.155, "b": 12.411, "c": 10.304, "beta": 112.5}, "sites": [["Cs", "4e", 0, 0.347, 0.25], ["Li", "4e", 0, 0.6935, 0.25], ["Pu", "4a", 0, 0, 0], ["Cl", "4e", 0, 0.075, 0.25], ["Cl", "8f", 0.0973, 0.201, 0.6044], ["Cl", "8f", 0.1981, 0.4245, 0.9159]], "relaxed_in": "r²SCAN+U (U = 1 eV on Pu)", "starting_structure": "a calculated one from the Alexandria database"}, "ground_state": {"method": "r²SCAN+U", "program": "dft", "energy_above_hull_meV_per_atom": 28, "magnetic_order": "ferromagnetic", "kind_of_order_is_decided_in_this_method": false}, "notes_on_the_results": {"notes": ["In 10²¹ V/m², Vzz comes out as +13.5 (asymmetry 0.15) at Pu. That isn't given as a value, since the f shell may be partly filled, and this calculation can't be relied on for which of its orbitals are filled.", "By Löwdin's projections, Cl1's p orbital along the axis of Vzz holds 1.74 electrons, and the two across it 1.82 each on average; Cl2's p orbital along the axis of Vzz holds 1.80 electrons, and the two across it 1.86 each on average; Cl3's p orbital along the axis of Vzz holds 1.79 electrons, and the two across it 1.87 each on average. These counts move charge from anions to cations, so they compare only between sites with like neighbours, and to about 0.03 electron. In our tests an imbalance of under 0.2 electron followed the gradient poorly.", "Where the asymmetry is near 1, Vzz's sign and axis say little.", "The remaining notes are on the crystal's structure and ground state.", "The ground state's moments on plutonium are the spins alone, without the orbital moments that spin–orbit coupling brings. The real moments on plutonium, and their order, may be quite different, or they may vanish.", "The magnetic order is undecided, since the lowest states are too close to rank with confidence.", "The electrons with a U may settle in several states, and this is the lowest that a search found in this cell."]}, "run_times": {"this_property": ["r²SCAN+U single point with electric field gradients (16 atoms, 96 k-points, spin-polarised): 77 s on 16 vCPUs (Intel Xeon).", "r²SCAN+U single point (16 atoms, 96 k-points, spin-polarised): 2.0 min on 16 vCPUs (Intel Xeon).", "Together these used 53 vCPU-minutes."]}}